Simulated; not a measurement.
{"formula": "LaAg2BiS4", "space_group": "P2/m", "property": "large polarons", "method": {"name": "r²SCAN, by Fröhlich's model and Feynman's solution of it, from the band masses, the Born charges and the vibrations at Γ", "program": "dft", "known_error": "In our tests on six simple semiconductors and halides, the electrons' coupling lay within 20% of the value that follows from measurements in five (listed by Devreese, arXiv:cond-mat/0004497) and was half of it in CuCl (whose measured phonon we took from memory), and holes, edges of d or f bands and compounds of Pb, Bi or Po weren't tested."}, "notes": ["The values leave out spin–orbit coupling.", "The remaining notes are on the crystal's structure and ground state.", "r²SCAN puts Cu's and Ag's filled d levels too high, so such a compound's gap is typically 0.6 to 1.1 eV too narrow, and can close.", "With spin–orbit coupling a gap in r²SCAN is usually too narrow, so it needn't be nearer the real one than the gap without."], "caution": "Some of these results are doubtful; see the notes after them.", "structure": {"cell": {"a": 6.639, "b": 4.141, "c": 7.183, "beta": 112.1}, "sites": [["Ag", "1a", 0, 0, 0], ["Ag", "1f", 0, 0.5, 0.5], ["La", "1e", 0.5, 0.5, 0], ["Bi", "1g", 0.5, 0, 0.5], ["S", "2m", 0.2467, 0, 0.7399], ["S", "2n", 0.2418, 0.5, 0.2483]], "relaxed_in": "r²SCAN", "starting_structure": "a calculated one from the Alexandria database"}, "values": {"electron_frohlich_coupling": null, "electron_polaron_binding_meV": null, "electron_polaron_mass_m_e": null, "hole_frohlich_coupling": null, "hole_polaron_binding_meV": null, "hole_polaron_mass_m_e": null, "mean_longitudinal_polar_phonon_meV": null}, "ground_state": {"method": "r²SCAN", "program": "dft", "energy_above_hull_meV_per_atom": 59, "magnetic_order": "none"}, "notes_on_the_results": {"notes": ["A vibration at Γ is too near zero to tell whether the crystal would distort. It lies at 14i cm⁻¹, and its kinetic energy is 67% Ag and 22% S. The model can't be solved with that vibration. ε∞, which doesn't depend on the vibrations, is 10.37."]}, "run_times": {"this_property": ["r²SCAN DFPT Γ-point phonons, permittivity and Born charges with their ground state (8 atoms, 120 k-points, further k-points of its own for the field's response): 85 s on 16 vCPUs (Intel Xeon).", "r²SCAN DFPT Γ-point phonons with their ground state (8 atoms, 490 k-points): 1.9 min on 16 vCPUs (Intel Xeon).", "r²SCAN single point with band energies, 8 runs (8 atoms, 54 k-points): from 6 s (bands at 1 k-point) to 25 s (bands at 105 k-points) on 4 vCPUs (Intel Xeon), summing to 2.1 min.", "Together these used 61 vCPU-minutes."]}}